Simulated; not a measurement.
{"formula": "PrMg3", "space_group": "Fm-3m", "property": "plasma frequency and Fermi velocity", "method": {"name": "r²SCAN", "program": "Our DFT code and BoltzTraP2 26.3.1", "known_error": "In our tests on 28 metals, its plasma frequencies missed the measured ones by 13% in the median and were mostly too high, most of all in the magnets Fe and FeSn, at 1.7 and 2.6 times the measured."}, "notes": ["BoltzTraP2 interpolated the bands from 172 irreducible k-points. The sums over the Fermi surface are at 300 K, without spin–orbit coupling. The plasma frequency is Drude's, unscreened. All electrons are taken to have one mean free path λ, which isn't calculated. Correlations that make electrons heavier are left out.", "The remaining notes are on the crystal's structure and ground state.", "Pr is calculated as trivalent, with its 4f electrons held in the core, so their moment and levels are left out. Its PAW file is pslibrary's, regenerated with an added f projector that was set by agreement with VASP."], "caution": "The crystal's structure or ground state is in some doubt; see the notes after the results.", "structure": {"cell": {"a": 7.433}, "sites": [["Pr", "4a", 0, 0, 0], ["Mg", "4b", 0.5, 0.5, 0.5], ["Mg", "8c", 0.25, 0.25, 0.25]], "relaxed_in": "r²SCAN", "starting_structure": "a measured one from the Crystallography Open Database"}, "values": {"plasma_frequency_eV": 4.32, "rms_fermi_velocity_1e5_m_per_s": 6.34, "resistivity_times_mean_free_path_1e-16_ohm_m2": 16.9}, "ground_state": {"method": "r²SCAN", "program": "our DFT code", "energy_above_hull_meV_per_atom": 0, "magnetic_order_without_4f_moments": "none"}, "notes_on_the_results": {"notes": ["The remaining notes are on the crystal's structure and ground state.", "Learned potentials relaxed some other structures of this formula and put them higher, and DFT didn't calculate them, so one may still be lower."]}, "run_times": {"this_property": ["Our DFT code, r²SCAN single point with band energies, 5 runs (4 atoms, 432 k-points): from 6 s (bands at 35 k-points) to 12 s (bands at 320 k-points) on 4 vCPUs (AMD EPYC), summing to 44 s.", "BoltzTraP2, band interpolation and Boltzmann transport, 3 runs (4 atoms, 3 bands): from 5 s (73 irreducible k-points) to 6 s (35 irreducible k-points) on 4 vCPUs, summing to 16 s.", "Together these used 4.0 vCPU-minutes."]}}